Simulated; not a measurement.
{"formula": "Sr2Sn", "space_group": "Pnma", "property": "point defect", "of": {"defect": "La on Sr's site", "site": ["Sr", "4c", 0.1544, 0.25, 0.5745]}, "method": {"name": "r²SCAN supercell at one k-point, searched from several starting structures in PBEsol, corrected for its size, and set against HSE06's band edges", "program": "VASP 6.6.1, with our DFT code for the band edges and the permittivity, and pydefect 0.10.1 for the correction"}, "notes": ["Only the nearest neighbours are listed, so longer bonds may be left out."], "caution": "Some of these results are doubtful; see the notes after them.", "values": {"host_band_gap_eV": 0.59, "stable_charges": [1, 0], "transition_levels": [{"charges": "+1/0", "above_valence_band_eV": 0.58, "below_conduction_band_eV": 0.01, "kind": "shallow donor"}], "formation_energy_with_fermi_level_at_valence_band_top_eV": {"+1": -0.37, "0": 0.21}, "formation_energy_with_fermi_level_in_mid_gap_eV": -0.08, "growth_for_these_energies": {"favours_the_defect": "most", "chemical_potentials_from_elements_at_0_K_eV": {"La": -0.01, "Sr": -0.03}, "in_equilibrium_with": ["solid La₅Sn₃ from the Materials Project", "solid La₃Sn from the Materials Project"]}}, "structure": {"cell": {"a": 8.462, "b": 5.377, "c": 10.102}, "sites": [["Sr", "4c", 0.0205, 0.25, 0.1793], ["Sr", "4c", 0.1544, 0.25, 0.5745], ["Sn", "4c", 0.2518, 0.25, 0.8941]], "relaxed_in": "r²SCAN", "starting_structure": "a measured one from the Crystallography Open Database"}, "ground_state": {"method": "r²SCAN", "program": "our DFT code", "energy_above_hull_meV_per_atom": 0, "magnetic_order": "none"}, "notes_on_the_results": {"notes": ["Charges from +1 to −1 were calculated, in a supercell of 48 atoms whose images lie 13.2 Å apart. There, at one mean-value k-point, away from Γ, VASP relaxed eleven defect structures with PBEsol, and then, with r²SCAN, the best at each charge that the defect held. A relaxation stops, often at its first step in the second functional, once it is predicted to gain under 4 meV more in the first or 8 meV in the second, and that gain is counted. One that runs out of steps may have up to 50 meV left. The size correction (after Kumagai and Oba) uses a static permittivity of 21 to 25 by axis, from our DFT code's perturbation theory with r²SCAN. That functional gives this crystal a direct gap of only 0.52 eV, so the permittivity is a rough one, from a coarse k-mesh that avoids the points of high symmetry. Of two sites it is on the one that is lowest at a charge of +1, by 0.28 eV in PBEsol. Its other charges were started only there, and on another site its levels may differ.", "Aligned by the mean electrostatic potential, HSE06's valence-band top lies 0.10 eV below r²SCAN's, and its conduction-band bottom 0.03 eV below r²SCAN's, whose gap is 0.52 eV with the supercell's settings. These values leave out spin–orbit coupling, which narrows the ground state's gap by 0.02 eV. Unless it is said below, a deep level stays put while those edges move, so its depth changes by that edge's shift.", "The level (+1/0) is shallow: no deeper state of its electron was found by a search that began in PBEsol, and a hydrogen-like model with a calculated band mass of 0.26 free-electron masses binds it by under 0.01 eV.", "At a charge of +1, it has 4 Sn at 3.24 to 3.27 Å and 7 Sr at 3.94 to 4.07 Å, where Sr had 4 Sn at 3.33 to 3.42 Å and 7 Sr at 3.95 to 4.04 Å.", "Where La has a partly filled d or f shell, its levels are less sure, since r²SCAN misplaces such a shell. At a charge of −1 the extra electrons spread widely from each of the search's usual starting structures that settled in PBEsol, whose conduction band lies too low. So four distorted starting structures were relaxed again at a k-point where that band lies 0.22 eV higher. None gave a settled structure with those electrons localised in the gap. A DX centre isn't ruled out.", "With the Fermi level less than 0.37 eV above the valence-band top its energy is below zero, so it would form until it had pushed the Fermi level back.", "The remaining notes are on the crystal's structure and ground state.", "Learned potentials relaxed some other structures of this formula and put them higher, and DFT didn't calculate them, so one may still be lower.", "At its size, the gap in r²SCAN is typically 20 to 40% too narrow, by our tests, and can be under half the real one."], "on_the_method": {"known_error": "Twenty donors' levels were 0.15 eV from measured ones on average, but the seven deeper than 0.1 eV were 0.4 off and the worst 1.4; formation energies were 0.5 eV off for Schottky and Frenkel pairs, nearly all in halides, and a like calculation of neutral oxygen vacancies was 0.8 eV off."}}, "run_times": {"this_property": ["Our DFT code, r²SCAN single point, 2 runs (12 atoms): 14 s (24 k-points) and 25 s (90 k-points) on 4 vCPUs (Intel Xeon).", "Our DFT code, HSE06 single point with band energies (12 atoms, 32 k-points, bands at 2 k-points): 91 s on 32 vCPUs (AMD EPYC).", "Our DFT code, r²SCAN single point with band energies (12 atoms, 54 k-points, bands at 4 k-points): 20 s on 4 vCPUs (Intel Xeon).", "Our DFT code, r²SCAN DFPT permittivity and Born charges with their ground state (12 atoms, 24 k-points): 2.7 min on 16 vCPUs (AMD EPYC).", "Our DFT code, r²SCAN DFPT Γ-point phonons with their ground state (12 atoms, 24 k-points): 6.1 min on 16 vCPUs (AMD EPYC).", "pydefect, finite-size charge corrections, 10 runs: 2 to 3 s each on 4 vCPUs (AMD EPYC), summing to 22 s.", "Its runs, timed or not, include those on the perfect crystal, and any on an element, but not those behind its hull of competing phases."]}}